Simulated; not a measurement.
{"formula": "YSbS", "space_group": "I4/mmm", "property": "electric field gradients and quadrupole couplings", "method": {"name": "r²SCAN", "program": "dft", "known_error": "In our tests on 74 crystals, 83 quadrupole couplings of various elements lay typically 10% from the measured ones, and within 25% four times in five, though small ones can be far off."}, "notes": ["The gradients are for atoms at rest. Vzz is the tensor's principal value of largest size. A coupling is the size of eQVzz/h, for the isotope's tabulated quadrupole moment Q (Stone, IAEA, INDC(NDS)-0833, 2021).", "Spin–orbit coupling is left out, which can move the gradients at and beside Sb. In our tests it moved some heavy elements' by next to nothing, and Bi's in Bi₂Se₃ by over half."], "caution": "Some of these results are doubtful; see the notes after them.", "values": {"sites": {"Y": {"Vzz_1e21_V_per_m2": -2.59, "asymmetry": 0.0}, "Sb": {"Vzz_1e21_V_per_m2": -34.6, "asymmetry": 0.05, "Vzz_axis": "along c", "isotope": "121Sb", "quadrupole_coupling_size_MHz": 454, "highest_NQR_line_MHz": 136}, "S": {"Vzz_1e21_V_per_m2": -3.73, "asymmetry": 0.0, "isotope": "33S", "quadrupole_coupling_size_MHz": 6.26, "highest_NQR_line_MHz": 3.13}}}, "structure": {"cell": {"a": 4.066, "c": 17.399}, "sites": [["Y", "4e", 0, 0, 0.1548], ["Sb", "4c", 0, 0.5, 0], ["S", "4e", 0, 0, 0.3124]], "relaxed_in": "r²SCAN", "starting_structure": "a calculated one from the Alexandria database"}, "ground_state": {"method": "r²SCAN", "program": "dft", "energy_above_hull_meV_per_atom": 60, "magnetic_order": "none"}, "notes_on_the_results": {"notes": ["By Löwdin's projections, Sb's p orbital along the axis of Vzz holds 1.43 electrons, and the two across it 1.02 each on average. These counts move charge from anions to cations, so they compare only between sites with like neighbours, and to about 0.03 electron. In our tests such counts followed large changes of a gradient, but not always those of about 10%.", "At Y and S, a coarser mesh of k-points may change the gradient by up to a quarter, or by 0.04 × 10²¹ V/m² where it is small.", "The remaining notes are on the crystal's structure and ground state.", "Another structure of this formula, one built by analogy with a form of YPS, in space group P4/nmm, lies 13 meV per atom below the crystal."]}, "run_times": {"this_property": ["r²SCAN single point with electric field gradients (6 atoms, 2,700 k-points): 7 s on 16 vCPUs (AMD EPYC).", "r²SCAN single point with electric field gradients (6 atoms, 1,600 k-points): 14 s on 4 vCPUs (AMD EPYC).", "r²SCAN single point (6 atoms, 576 k-points): 10 s on 4 vCPUs (AMD EPYC).", "Together these used 3.5 vCPU-minutes."]}}